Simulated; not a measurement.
{"formula": "SrCaAuAs", "space_group": "F-43m", "property": "Bader charges", "method": {"name": "r²SCAN+rVV10, with Bader's analysis of the density", "program": "our DFT code", "known_error": "In our tests on over 100 crystals, our DFT code's and VASP's mean charges of an element differed by 0.01 e in the median, and by about 0.3 e at most, in perchlorates, where our DFT code's match a calculation with all the electrons."}, "notes": ["A Bader charge is not an oxidation state: in a salt it's usually smaller, and in an alloy it also counts how the atoms share the space.", "Our own script averages the atoms' charges, and gives any maximum of the density on a bond between two like atoms of a non-metal or metalloid to those atoms.", "The values leave out spin–orbit coupling."], "caution": "The crystal's structure or ground state is in some doubt; see the notes after the results.", "values": {"mean_charges_e": {"Sr": 1.38, "Ca": 1.42, "Au": -1.15, "As": -1.65}, "mean_basin_volumes_Å3": {"Sr": 18.3, "Ca": 14.5, "Au": 32.7, "As": 35.2}}, "structure": {"cell": {"a": 7.382}, "sites": [["Sr", "4a", 0, 0, 0], ["Ca", "4b", 0.5, 0.5, 0.5], ["Au", "4c", 0.25, 0.25, 0.25], ["As", "4d", 0.75, 0.75, 0.75]], "relaxed_in": "r²SCAN+rVV10", "starting_structure": "a calculated one from the Alexandria database"}, "ground_state": {"method": "r²SCAN+rVV10", "program": "our DFT code", "energy_above_hull_meV_per_atom": 81, "magnetic_order": "none"}, "notes_on_the_results": {"notes": ["The remaining notes are on the crystal's structure and ground state.", "At its size, the gap in r²SCAN+rVV10 is typically 20 to 40% too narrow, by our tests, and can be under half the real one."]}, "run_times": {"this_property": ["Our DFT code, r²SCAN+rVV10 single point with Bader charges (4 atoms, 7×7×7 k-mesh): 8 s on 4 vCPUs (AMD EPYC)."]}}